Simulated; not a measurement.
{"formula": "ErMoO4Br", "space_group": "P-1", "property": "refractive index and optical absorption", "method": {"name": "r²SCAN by independent particles, moved to HSE06's gap, without excitons, local fields, phonons or spin–orbit coupling", "program": "our DFT code"}, "notes": ["The 4f electrons of Er are held in the core, so every transition from or to them is missing, and the real crystal can absorb light below these onsets.", "The onsets share the error of HSE06's gap. In our tests on 25 oxides of early transition metals to which it gave 2 to 4 eV, HSE06 missed the measured gap, mostly an edge of absorption, by 0.4 eV on average, and was usually too wide.", "Coordinates of k are in the reciprocal axes of the conventional cell.", "The remaining notes are on the crystal's structure and ground state.", "Er is calculated as trivalent, with its 4f electrons held in the core, so their moment and levels are left out. Its PAW file is pslibrary's, regenerated with an added f projector that was set by agreement with VASP.", "The gap in r²SCAN is usually too narrow, but the 4f levels that are left out, above all Pr's and Tb's, can really lie inside a wide gap, and make the real one narrower still."], "caution": "The crystal's structure or ground state is in some doubt; see the notes after the results.", "values": {"refractive_index_at_long_wavelengths": 2.02, "electronic_permittivity": 4.1, "refractive_index_at_589_nm": 2.08, "refractive_index_at_589_nm_by_polarisation": {"at 14° from b": 2.01, "at 19° from a": 2.1, "perpendicular to the ab plane": 2.14}, "birefringence_at_long_wavelengths": 0.116, "birefringence_at_589_nm": 0.129, "abbe_number": 24, "onset_of_direct_absorption_at_1_per_μm_eV": 3.87, "onset_above_band_gap_eV": 0.88, "onset_of_direct_absorption_at_10_per_μm_eV": 4.35, "direct_absorption_at_589_nm_per_μm": 0, "efficiency_of_an_ideal_solar_cell_0.5_μm_thick_by_direct_absorption_percent": 0.5}, "structure": {"cell": {"a": 6.906, "b": 7.174, "c": 10.743, "alpha": 102.63, "beta": 107.96, "gamma": 95.22}, "sites": [["Er", "2i", 0.1217, 0.3353, 0.2341], ["Er", "2i", 0.1668, 0.0998, 0.7314], ["Mo", "2i", 0.2251, 0.817, 0.1335], ["Mo", "2i", 0.2713, 0.5849, 0.6264], ["O", "2i", 0.0898, 0.0095, 0.1841], ["O", "2i", 0.1483, 0.6289, 0.1988], ["O", "2i", 0.1562, 0.7781, 0.703], ["O", "2i", 0.1544, 0.7364, 0.9576], ["O", "2i", 0.1668, 0.5033, 0.4483], ["O", "2i", 0.2288, 0.393, 0.697], ["O", "2i", 0.463, 0.3458, 0.3318], ["O", "2i", 0.5071, 0.1088, 0.796], ["Br", "2i", 0.2363, -0.0072, 0.478], ["Br", "2i", 0.314, 0.2801, 0.0169]], "relaxed_in": "r²SCAN", "starting_structure": "a calculated one from the Materials Project"}, "ground_state": {"method": "r²SCAN", "program": "our DFT code", "energy_above_hull_meV_per_atom": 0, "magnetic_order_without_4f_moments": "none"}, "notes_on_the_results": {"notes": ["Every transition is moved up by 0.75 eV, which makes the least direct gap 3.27 eV, as in HSE06. The band gap in HSE06 is 2.99 eV, and without phonons nothing is absorbed between the two.", "The transition across r²SCAN's least direct gap, at the zone-boundary point k = (0, 0.5, −0.5), is weak: its Kane energy 2|p|²/m is 0.02 eV, as a mean over polarisations. The first transition at that point whose mean Kane energy is 1 eV or more lies 2.46 eV higher.", "Direct absorption that is under 1 per μm, but can still matter in a thick piece, begins at the least direct gap of 3.27 eV.", "The polarisations' onsets lie close together: their spread, from where one reaches 1 per μm to where all do, is 0.07 eV.", "Up to 10 eV, the mean ε₂, smoothed, has peaks of 1.6 at 4.7 eV, 5.3 at 6.1 eV and 5.6 at 9.0 eV.", "Sunlight (AM1.5G) offers 1.9 mA/cm² above the band gap of 2.99 eV, of which a film 500 nm thick on a mirror, with no reflection at its front, absorbs 0.2 by direct transitions. With only the radiative loss of a perfect absorber with that gap, a film's efficiency would be 0.5%.", "The remaining notes are on the crystal's structure and ground state.", "Learned potentials relaxed some other structures of this formula and put them higher, and DFT didn't calculate them, so one may still be lower."], "on_the_method": {"known_error": "We have no test with 4f electrons held in the core, and in our tests on 54 other crystals with direct gaps over 1.2 eV, it missed the refractive index measured below the gap by 3% on average."}}, "run_times": {"this_property": ["Our DFT code, HSE06 single point with band energies (28 atoms, 24 k-points, bands at 4 k-points): 4.8 min on 32 vCPUs (AMD EPYC).", "Our DFT code, r²SCAN single point with independent-particle optics, 2 runs (28 atoms, 48 k-points): 32 s (1 k-point for the optics, 88 empty bands) and 8.8 min (137 empty bands) on 16 vCPUs (AMD EPYC).", "Together these used 5.1 vCPU-hours."]}}